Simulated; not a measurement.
{"formula": "BaGd2O4", "space_group": "Pnma", "property": "vacancy", "of": {"defect": "Ba vacancy", "charge": 0}, "method": {"name": "r²SCAN supercell, relaxed in a fixed cell", "program": "dft", "known_error": "In 25 pure metals the vacancy's energy was 0.3 eV from the measured one on average and up to 1.1 eV off, and five vacancies other than O's in compounds with a gap were 0.2 to 1.1 eV too low; no alloy or metallic compound was checked, and of magnetic compounds only two oxides, whose O vacancies were 0.3 and 0.9 eV too high."}, "notes": ["It is in an antiferromagnetic supercell of 84 atoms that repeats every 10.5 Å.", "In the compound the chemical potential of Ba is at most its element's, and wherever it is lower, the vacancy costs less by as much.", "Only the neutral defect was calculated, though in a crystal with a gap a charged one may cost less.", "The remaining notes are on the crystal's structure and ground state.", "The gap in r²SCAN is typically 20 to 30% too narrow, by our tests.", "r²SCAN can choose the wrong magnetic order, or give one to a crystal that really has none."], "caution": "Some of these results are doubtful; see the notes after them.", "values": {"formation_energy_with_its_atom_put_in_its_element_eV": 7.69, "the_same_with_no_atom_moved_eV": 9.23, "element_as": "bcc Ba (space group Im-3m)", "change_of_net_moment_muB": 1.9}, "structure": {"cell": {"a": 10.499, "b": 3.514, "c": 12.26}, "sites": [["Ba", "4c", 0.2475, 0.25, 0.1484], ["Gd", "4c", 0.0759, 0.25, 0.3887], ["Gd", "4c", 0.0773, 0.25, 0.8898], ["O", "4c", 0.071, 0.25, 0.575], ["O", "4c", 0.2897, 0.25, 0.836], ["O", "4c", 0.3817, 0.25, 0.5187], ["O", "4c", 0.4826, 0.25, 0.2829]], "relaxed_in": "r²SCAN", "starting_structure": "a calculated one from the Materials Project"}, "ground_state": {"method": "r²SCAN", "program": "dft", "energy_above_hull_meV_per_atom": 0, "magnetic_order": "antiferromagnetic"}, "notes_on_the_results": {"notes": ["Relaxing moves the nearest atoms: 8 O by 0.16 Å outwards on average.", "The crystal's gap in r²SCAN is 3.64 eV, and the vacancy leaves 2.0 holes in the valence band or near it. Electrons or holes crowd the band of so small a cell, and an estimate of that, 0.03 eV, has been taken off the energy.", "Many real oxides, nitrides and halides trap a hole on one or two anions beside a cation's vacancy, and a functional without exact exchange tends to spread it. So such a vacancy's empty levels may lie much deeper in the gap, and nothing here shows that it is a shallow acceptor.", "A learned potential (PET-OMat) gave DFT its first guess, and found no other low minimum by pushing the atoms around this vacancy. Four further starting structures for DFT had a new bond between two of the vacancy's anions. Those gave no clearly lower form. Also relaxed: the same site from a starting structure with bonded anions, 0.43 eV higher (its largest move is O's 1.19 Å and its shortest new contact is O–O at 1.51 Å); the same site from a starting structure with bonded anions, 0.78 eV higher (its largest move is O's 1.58 Å and its shortest new contact is O–O at 1.50 Å); the same site from a starting structure with bonded anions, 0.81 eV higher (its largest move is O's 1.38 Å and its shortest new contact is O–O at 1.50 Å); the same site from a starting structure with bonded anions, 1.20 eV higher.", "The remaining notes are on the crystal's structure and ground state.", "An estimate puts this formula's other structure higher. It rests on a stored DFT result in the DFT code's r²SCAN."]}, "run_times": {"this_property": ["The learned potential PET-OMat, relaxations of a supercell with a vacancy (83 atoms, 1 defect position): 37 s on 16 vCPUs (Intel Xeon).", "r²SCAN relaxation in a fixed cell, 6 runs (4 k-points, spin-polarised): from 66 s (83 atoms, 5 steps) to 2.9 min (83 atoms, 11 steps) on 16 vCPUs (AMD EPYC), summing to 12 min.", "r²SCAN single point, 4 runs (spin-polarised): from 36 s (83 atoms, 4 k-points) to 2.9 min (83 atoms, 3×3×3 k-mesh) on 16 vCPUs (AMD EPYC), summing to 5.0 min.", "r²SCAN single point (28 atoms, 12 k-points, spin-polarised): 44 s on 4 vCPUs (AMD EPYC).", "Together these used 4.9 vCPU-hours.", "Its runs, timed or not, include those on the perfect crystal, but not any shared ones behind its element's energy."]}}